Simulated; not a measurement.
{"formula": "In2Ge2O7", "space_group": "Fd-3m", "property": "orbital make-up of the electronic states", "method": {"name": "r²SCAN, with Löwdin's projections of the states", "program": "our DFT code", "known_error": "In our tests on 61 crystals, our DFT code and VASP agreed within 0.05 eV on a centre and 1 point on a share nine times in ten, but another choice of orbitals often changes a share by 10 to 60% of itself, and typically moves a centre by 0.1 eV, or by 0.3 for an early metal's d and 0.7 for a metal's p."}, "notes": ["Our DFT code projects the states on free atoms' orbitals, made orthogonal by Löwdin's method, and our own script averages over energy, so counts and shares are approximate.", "A shell's centre is the mean energy of the middle 80% of its filled states, over all its element's atoms, and its marks are the means around their 10% and 90% points. Its count includes its share of the bonds, so a formally empty shell has one too.", "What a shell has below the lowest energy that is counted, as in the 2s bands of N, O and F, is left out, so its count can be short.", "Energies are from the valence-band top, and states are counted down to −12 eV, or −17 for In 5s and Ge 4s. A shell may have gaps between its marks, so its centre is a mean and needn't be a level. Weight in a distant band can pull a mark far out, and the centre too.", "The shares of the highest filled and the lowest empty state are means over any states that are degenerate with them. Those within 0.3 eV can differ, since a flatter band nearby can outweigh that state.", "The rest of the states lies in shells that aren't named, such as most elements' outer s, or in no orbital, as between the atoms.", "These states are calculated without spin–orbit coupling, which would split In 5p.", "The remaining notes are on the crystal's structure and ground state.", "The gap of an oxide of Zn, Cd, In or tetravalent Sn in r²SCAN is often half the real one."], "structure": {"origin_choice": 2, "cell": {"a": 9.738}, "sites": [["In", "16c", 0, 0, 0], ["Ge", "16d", 0.5, 0.5, 0.5], ["O", "8a", 0.125, 0.125, 0.125], ["O", "48f", 0.4214, 0.125, 0.125]], "relaxed_in": "r²SCAN", "starting_structure": "a calculated one from the Materials Project"}, "values": {"filled_shells": {"In 5s": {"electrons_per_atom": 0.6, "centre_eV": -5.33, "lower_mark_eV": -6.5, "upper_mark_eV": -3.7}, "In 5p": {"electrons_per_atom": 0.7, "centre_eV": -3.53, "lower_mark_eV": -5.2, "upper_mark_eV": -1.7}, "Ge 4s": {"electrons_per_atom": 0.6, "centre_eV": -7.6, "lower_mark_eV": -8.8, "upper_mark_eV": -4.3}, "Ge 4p": {"electrons_per_atom": 1.0, "centre_eV": -4.43, "lower_mark_eV": -6.5, "upper_mark_eV": -2.0}, "O 2p": {"electrons_per_atom": 5.0, "centre_eV": -2.68, "lower_mark_eV": -6.0, "upper_mark_eV": -0.5}}, "shares_within_0.3_eV_of_the_valence_band_top_percent": {"O 2p": 98, "the rest": 2}, "shares_within_0.3_eV_of_the_conduction_band_bottom_percent": {"In 5s": 50, "Ge 4s": 12, "O 2p": 7, "In 5p": 2, "Ge 4p": 1, "the rest": 29}, "shares_of_the_highest_filled_state_percent": {"O 2p": 99, "the rest": 1}, "shares_of_the_lowest_empty_state_percent": {"In 5s": 53, "Ge 4s": 14, "O 2p": 2, "the rest": 31}}, "ground_state": {"method": "r²SCAN", "program": "our DFT code", "energy_above_hull_meV_per_atom": 0, "magnetic_order": "none"}, "run_times": {"this_property": ["Our DFT code, r²SCAN single point with density of states (22 atoms, 5×5×5 k-mesh, 10×10×10 k-mesh for the density of states): 15 s on 16 vCPUs (AMD EPYC)."]}}